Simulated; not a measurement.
{"formula": "V2IrGe", "space_group": "P2_1/m", "property": "plasma frequency and Fermi velocity", "method": {"name": "r²SCAN", "program": "The DFT code and BoltzTraP2 26.3.1", "known_error": "In our tests on 28 metals, its plasma frequencies missed the measured ones by 13% in the median and were mostly too high, most of all in the magnets Fe and FeSn, at 1.7 and 2.6 times the measured."}, "notes": ["BoltzTraP2 interpolated the bands from 690 irreducible k-points. The sums over the Fermi surface are at 300 K, without spin–orbit coupling. The plasma frequency is Drude's, unscreened. All electrons are taken to have one mean free path λ, which isn't calculated. Correlations that make electrons heavier are left out.", "These are the figures of the magnetic order that is given, and can change much with that order.", "The remaining notes are on the crystal's structure and ground state.", "r²SCAN can give a metal moments that are too large, or that the real one lacks, and can choose the wrong order."], "caution": "The crystal's structure or ground state is in some doubt; see the notes after the results.", "values": {"plasma_frequency_eV": 2.82, "rms_fermi_velocity_1e5_m_per_s": 2.73, "resistivity_times_mean_free_path_1e-16_ohm_m2": 19.1, "lowest_plasma_frequency_eV": 1.93, "highest_plasma_frequency_eV": 3.47, "resistivity_times_mean_free_path_along_best_axis_1e-16_ohm_m2": 12.8, "resistivity_times_mean_free_path_along_worst_axis_1e-16_ohm_m2": 40.8}, "structure": {"cell": {"a": 5.249, "b": 4.325, "c": 5.33, "beta": 114.23}, "sites": [["V", "2e", 0.1265, 0.25, 0.3417], ["V", "2e", 0.6274, 0.25, 0.3566], ["Ir", "2e", 0.1724, 0.25, 0.8403], ["Ge", "2e", 0.6708, 0.25, 0.8528]], "relaxed_in": "r²SCAN", "starting_structure": "a calculated one from the Alexandria database"}, "ground_state": {"method": "r²SCAN", "program": "dft", "energy_above_hull_meV_per_atom": 117, "magnetic_order": "antiferromagnetic", "kind_of_order_is_decided_in_this_method": false}, "notes_on_the_results": {"notes": ["The plasma frequency is 3.47 eV at 4° from a, 2.84 along b and 1.93 at 4° from the normal to the ab plane, with a root mean square of 2.82. On their own k-mesh, these sums have 0.56 states per eV and atom at the Fermi level.", "The resistivity times λ is 12.8 × 10⁻¹⁶ Ω m² at 2° from a, 18.3 along b and 40.8 at 2° from the normal to the ab plane, with a harmonic mean of 19.1.", "The remaining notes are on the crystal's structure and ground state.", "The magnetic order is undecided, since the lowest states are too close to rank with confidence."]}, "run_times": {"this_property": ["r²SCAN single point with band energies, 6 runs (16 atoms, 384 k-points, spin-polarised): from 45 s (bands at 345 k-points) to 1.7 min (bands at 95 k-points) on 16 vCPUs, summing to 6.8 min.", "BoltzTraP2, band interpolation and Boltzmann transport, 3 runs (16 atoms): from 5 s (18 bands, 95 irreducible k-points) to 8 s (20 bands, 690 irreducible k-points) on 4 vCPUs (AMD EPYC), summing to 18 s.", "Together these used 1.8 vCPU-hours."]}}